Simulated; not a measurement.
{"formula": "NaIn5Se8", "space_group": "P-42m", "property": "relaxed structure and formation energy", "method": {"name": "r²SCAN+rVV10", "program": "dft"}, "notes": ["A learned potential took the relaxation's first steps, and DFT finished it. No distortion of lower symmetry was looked for, except any that an order of spins or orbitals brings, so the crystal may be unstable against one.", "The hull is built from a list of measured and predicted phases of these elements, in the same method. Most of those were relaxed by a learned potential and then loosely by DFT, which in a few left the potential's cell as it was.", "A label such as In1 counts that element's sites, in the structure's order.", "The formation energy is relative to bcc Na, fcc In and trigonal Se."], "caution": "Some of these results are doubtful; see the notes after them.", "structure": {"cell": {"a": 5.786, "c": 12.484}, "sites": [["Na", "1a", 0, 0, 0], ["In", "1b", 0.5, 0.5, 0.5], ["In", "4m", 0, 0.5, 0.259], ["Se", "4n", 0.2252, 0.2252, 0.3941], ["Se", "4n", 0.2728, 0.2728, 0.862]], "relaxed_in": "r²SCAN+rVV10", "before_relaxation": {"source": "a calculated one, made by putting other elements into a structure from the Materials Project or the Crystallography Open Database and relaxing it with the learned potential PET-OMat", "space_group": "P-42m", "cell": {"a": 5.895, "c": 12.917}, "sites": [["Na", "1a", 0, 0, 0], ["In", "1b", 0.5, 0.5, 0.5], ["In", "4m", 0, 0.5, 0.2629], ["Se", "4n", 0.2277, 0.2277, 0.3949], ["Se", "4n", 0.2684, 0.2684, 0.855]]}}, "values": {"formation_energy_eV_per_atom": -0.745, "energy_above_hull_meV_per_atom": 26, "cohesive_energy_eV_per_atom": 3.32, "band_gap_eV": 0.96, "gap_is_direct": false, "least_direct_gap_eV": 1.17, "density_g_per_cm3": 4.88, "volume_Å3_per_atom": 29.85, "magnetic_order": "none", "dimensions_of_bonding": 3, "is_polar": false, "nearest_neighbours_Å": {"In–Se": 2.55, "Na–Se": 2.82}, "neighbours": {"Na": "4 Se at 2.82 Å [NaSe₄ tetrahedron, angles 105 to 112°]", "In1": "4 Se at 2.61 Å [InSe₄ tetrahedron, angles 105 to 119°]", "In2": "4 Se (2 at 2.55 and 2 at 2.66 Å) [InSe₄ tetrahedron, angles 101 to 112°]", "Se1": "3 In (1 at 2.61 and 2 at 2.66 Å)", "Se2": "2 In at 2.55 Å (107° apart) and 1 Na at 2.82 Å"}, "lowest_mixture_of_other_formulas": [{"formula": "In2Se3", "space_group": "I4_1/amd", "share_of_atoms": 0.714, "formation_energy_eV_per_atom": -0.674, "structure_is_by_analogy": true}, {"formula": "NaInSe2", "space_group": "R-3m", "share_of_atoms": 0.286, "formation_energy_eV_per_atom": -1.013, "structure_is_from": "the Materials Project"}], "energy_above_that_mixture_meV_per_atom": 26}, "notes_on_the_results": {"notes": ["Through its 4 Se, Na shares corners with 8 In. Through its 4 Se, In1 shares corners with 8 In (In–Se–In 105°). Through its 4 Se, In2 shares corners with 2 Na and 6 In (In–Se–In 101 to 107°).", "Another structure of this formula, one from Alexandria in space group F-43m, lies 3 meV per atom above the crystal, which counts as a tie, and its volume is about 10% smaller.", "No moments survive from a start with parallel spins.", "The band gap is indirect, from A to Γ. The least direct gap lies at Γ.", "At its size, the gap in r²SCAN+rVV10 is typically 20 to 40% too narrow, by our tests, and can be under half the real one."], "on_the_method": {"known_error": "On compounds with a large volume per atom in our tests, it missed measured formation enthalpies by 0.06 eV per atom and volumes by 1.7% on average. Its competing phases and elements may have used any of our builds. Put on one zero, their energies agreed within 0.13 meV per atom in nine of ten, but about one magnetic run in fifty ended in another state."}}, "run_times": {"relaxation_and_ground_state": ["The learned potential PET-MAD, first guess at the structure, which DFT may not use (14 atoms): 11 s on 4 vCPUs (AMD EPYC).", "r²SCAN+rVV10 single point, 2 runs (14 atoms): 23 s (32 k-points, spin-polarised) and 33 s (100 k-points) on 4 vCPUs (Intel Xeon).", "r²SCAN+rVV10 relaxation (14 atoms, 75 k-points, 7 steps): 50 s on 4 vCPUs (Intel Xeon 6975P-C).", "r²SCAN+rVV10 single point with band energies (14 atoms, 64 k-points, bands at 59 k-points): 3 s on one H100 GPU.", "r²SCAN+rVV10 single point with band energies, 3 runs (14 atoms, 64 k-points): from 28 s (bands at 6 k-points) to 54 s (bands at 14 k-points) on 4 vCPUs, summing to 1.9 min.", "Together these used 15 vCPU-minutes and 3 s of an H100."]}}